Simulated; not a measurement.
{"material": "amorphous Ga₀.₆Al₀.₄O₁.₅ on monolayer MoS₂", "family": "amorphous insulators on monolayer channels", "design": {"channel": "MoS2", "host": "Ga", "guest": "Al", "share": 0.4, "nitrogen": 0}, "what": "one periodic stack of amorphous Ga₀.₆Al₀.₄O₁.₅ and monolayer MoS₂, with two interfaces", "formula": "Al22Ga32Mo12H8O85S24", "method": "A stack is periodic, with one perfect trigonal prismatic sheet of 12 formula units between the two faces of a film of the insulator. The film was melted and quenched alone by the learned potential PET-MAD, with every mass set to 25 u, and four hydrogens on each face, which extra anions balance (two H₂O in an oxide). Restraints kept it within 21 Å, the anions apart, and each hydrogen on an anion near its face. That potential, with D3's dispersion, laid the sheet on the film and set the stack's height. Then r²SCAN+rVV10 relaxed its atoms for up to about eight steps at Γ, and r²SCAN at one other k-point lined up the sheet and the film's middle by the potentials at their atoms. The insulator's edges are medians over 6 cells of the glass alone, which PET-MAD quenched and r²SCAN relaxed. They are from PBE0 with 1/ε∞ of exact exchange, in one snapshot of PET-MAD's zero-point and 300 K vibrations. The sheet is cut from the 2H crystal, as r²SCAN+rVV10 relaxes that. Its edges are the free sheet's in HSE06, each moved as spin–orbit coupling moves r²SCAN's. The code is our DFT code, but for the crystal, the spin–orbit shifts and the glass's ε∞, which are VASP's.", "check_against_measurements": {"summary": "This method failed its check, against 20 barriers for holes by photoemission on MoS₂ and WS₂ of one or more layers. A change of insulator was 1.31 eV off (root mean square), where 0.5 was allowed and predicting no change gives 1.28. The values were 1.0 eV off, and the worst, one each of TiO₂ and ZnO, 2.5 eV. Three changes of channel on silica were 0.95 eV off, against 0.57. Six conduction edges by internal photoemission were from 0.4 eV too low to 1.4 eV too high. These figures are from before hydrogen was tethered to the anions in the melt. The channel's gap, which the barrier for electrons subtracts, is unchecked, as are the density, the permittivity and the bonds.", "properties": {}}, "caveats": ["The barriers rest on the dipoles of the film's faces, which the potential and the assumed amount of hydrogen set, and the standard errors leave that out. The potential feels no long-range field, and nothing keeps a film unpolarised. So a stack's barriers are for the film's middle, between faces whose own can differ by 2 eV. An insulator that is grown on a sheet may meet it quite differently, and its screening of the sheet's gap isn't included.", "A stack has a gap if r²SCAN gives it over 0.3 eV at its one k-point. The others are averaged in, and the mean is unsound if they are the majority.", "By our own rule, a cell is partly crystallised if its cations' strongest Bragg peak is over half a perfect crystal's. Glassy ones have 0.15 to 0.4 of it, and some lie between.", "The hybrid's gaps of these glasses can miss those of real films by about 2 eV either way. Silica's is 9.9 eV against a measured 8.9 (Afanas'ev and Stesmans, 2000).", "The quick quench leaves defects in some films, such as molecules of water, or silicon with under four anions."], "this_stack": {"electron_barrier_ev": 0.663, "hole_barrier_ev": 2.632, "r2scan_gap_at_one_k_point_ev": 2.097}, "mean_of_all_stacks": {"electron_barrier_ev": 0.703, "hole_barrier_ev": 2.592, "percent_with_a_gap": 100.0}, "partly_crystallised": false, "strongest_bragg_peak_of_the_cations": 0.262, "closest_pair_across_without_hydrogen": {"atoms": "S–O", "angstrom": 2.91}, "hydrogens_on_no_anion": 0, "oxygens_with_two_or_more_hydrogens": 0, "quench_ps": 15.3, "structure_from_learned_potential": {"lattice_angstrom": [[11.0, 0.0, 0.0], [-5.5, 9.526, 0.0], [0.0, 0.0, 25.35]], "sites_fractional": [["Mo", 0.1518, 0.643, 0.0656], ["S", 0.8148, 0.3052, 0.0057], ["S", 0.818, 0.3096, 0.1276], ["Mo", 0.318, 0.9765, 0.0658], ["S", 0.9853, 0.644, 0.0047], ["S", 0.985, 0.6438, 0.1269], ["Mo", 0.1507, 0.1427, 0.0646], ["S", 0.8186, 0.8094, 0.0034], ["S", 0.8164, 0.8088, 0.1263], ["Mo", 0.3185, 0.4774, 0.0642], ["S", 0.9837, 0.1429, 0.0032], ["S", 0.9815, 0.1416, 0.1257], ["Mo", 0.4849, 0.8095, 0.0654], ["S", 0.1498, 0.476, 0.0037], ["S", 0.1522, 0.4758, 0.1264], ["Mo", 0.4862, 0.3095, 0.0646], ["S", 0.1506, 0.9756, 0.0041], ["S", 0.1504, 0.9763, 0.1267], ["Mo", 0.6512, 0.6425, 0.0645], ["S", 0.3185, 0.3095, 0.0031], ["S", 0.3213, 0.3129, 0.1245], ["Mo", 0.8164, 0.9749, 0.0647], ["S", 0.4853, 0.6443, 0.0033], ["S", 0.4848, 0.6425, 0.1259], ["Mo", 0.6495, 0.1413, 0.0668], ["S", 0.3184, 0.8101, 0.0046], ["S", 0.3187, 0.8097, 0.1271], ["Mo", 0.8176, 0.4756, 0.0657], ["S", 0.485, 0.1418, 0.0044], ["S", 0.4837, 0.1441, 0.1274], ["Mo", 0.9841, 0.81, 0.0654], ["S", 0.6527, 0.476, 0.0035], ["S", 0.6509, 0.4768, 0.1263], ["Mo", 0.9838, 0.3089, 0.0653], ["S", 0.65, 0.9768, 0.0041], ["S", 0.6509, 0.9744, 0.1272], ["Al", 0.3368, 0.1779, 0.7222], ["O", 0.11, 0.1582, 0.3137], ["O", 0.1532, 0.1771, 0.2216], ["O", 0.6693, 0.9773, 0.436], ["O", 0.4982, 0.7846, 0.3008], ["Ga", 0.3513, 0.3392, 0.8113], ["Al", 0.8624, 0.1407, 0.7232], ["Ga", 0.5656, 0.6188, 0.4973], ["Ga", 0.6908, 0.2727, 0.7057], ["Al", 0.1104, 0.3922, 0.7912], ["Ga", 0.2229, 0.3777, 0.5241], ["O", 0.429, 0.2376, 0.3615], ["O", 0.3772, 0.7745, 0.6169], ["Ga", 0.3468, 0.6869, 0.7053], ["O", 0.0476, 0.8824, 0.2656], ["O", 0.2551, 0.6185, 0.3848], ["O", 0.9836, 0.2069, 0.7761], ["Al", 0.8298, 0.6355, 0.7211], ["O", 0.5171, 0.2291, 0.7324], ["O", 0.4369, 0.3719, 0.2624], ["Ga", 0.6514, 0.4175, 0.4983], ["O", 0.4131, 0.0606, 0.5897], ["O", 0.8628, 0.1732, 0.8807], ["O", 0.9838, 0.9761, 0.8505], ["O", 0.2777, 0.3923, 0.4468], ["Ga", 0.8086, 0.4353, 0.388], ["O", 0.6547, 0.2455, 0.6337], ["O", 0.817, 0.0976, 0.6097], ["Ga", 0.3779, 0.6136, 0.3302], ["O", 0.2323, 0.4702, 0.2895], ["O", 0.1653, 0.5224, 0.7391], ["O", 0.8151, 0.9616, 0.7046], ["O", 0.321, 0.1917, 0.6492], ["O", 0.875, 0.3489, 0.5634], ["O", 0.9662, 0.0347, 0.4131], ["O", 0.0177, 0.6451, 0.5488], ["Al", 0.6131, 0.0842, 0.4052], ["O", 0.9962, 0.0013, 0.6159], ["O", 0.5442, 0.4536, 0.4517], ["O", 0.1488, 0.1822, 0.5199], ["Ga", 0.2565, 0.3159, 0.2752], ["O", 0.0583, 0.5502, 0.6458], ["O", 0.5287, 0.3769, 0.8335], ["Ga", 0.4896, 0.2495, 0.6108], ["Ga", 0.1777, 0.8337, 0.2896], ["O", 0.8022, 0.0678, 0.3422], ["Al", 0.4765, 0.9353, 0.2918], ["O", 0.2416, 0.4019, 0.8319], ["O", 0.3543, 0.3477, 0.7364], ["Ga", 0.0547, 0.4553, 0.3112], ["Al", 0.7291, 0.1859, 0.5858], ["O", 0.7031, 0.2782, 0.8196], ["O", 0.9971, 0.4423, 0.8226], ["Ga", 0.7767, 0.9031, 0.409], ["Ga", 0.6417, 0.6203, 0.3785], ["Al", 0.755, 0.195, 0.3031], ["Al", 0.4606, 0.0738, 0.5188], ["O", 0.9849, 0.5475, 0.3592], ["O", 0.853, 0.6674, 0.6471], ["Ga", 0.8041, 0.9303, 0.6343], ["O", 0.3029, 0.8855, 0.5207], ["O", 0.1463, 0.8632, 0.8052], ["O", 0.4883, 0.0915, 0.4481], ["O", 0.4011, 0.5185, 0.5452], ["Al", 0.1739, 0.4583, 0.4241], ["Ga", 0.6788, 0.9526, 0.5094], ["O", 0.123, 0.643, 0.274], ["Ga", 0.891, 0.0651, 0.836], ["Al", 0.2973, 0.9921, 0.8361], ["Al", 0.5335, 0.2182, 0.8033], ["O", 0.8143, 0.4583, 0.7218], ["O", 0.0526, 0.3474, 0.3773], ["Ga", 0.0152, 0.5936, 0.866], ["Al", 0.7097, 0.8089, 0.7499], ["Al", 0.1211, 0.7883, 0.5037], ["O", 0.1871, 0.0019, 0.714], ["O", 0.5496, 0.7703, 0.5244], ["O", 0.7294, 0.2467, 0.3719], ["O", 0.5261, 0.7831, 0.742], ["Ga", 0.6934, 0.6051, 0.6077], ["Ga", 0.5653, 0.9556, 0.7729], ["O", 0.6905, 0.7236, 0.4411], ["O", 0.8763, 0.4372, 0.908], ["O", 0.1928, 0.6901, 0.8905], ["Ga", 0.9918, 0.1252, 0.5646], ["O", 0.4808, 0.003, 0.3559], ["O", 0.6452, 0.2738, 0.2771], ["Ga", 0.5474, 0.3522, 0.3098], ["O", 0.1079, 0.3157, 0.5883], ["O", 0.8071, 0.433, 0.463], ["Al", 0.7143, 0.9158, 0.2956], ["Ga", 0.0896, 0.0484, 0.467], ["O", 0.0417, 0.8823, 0.4927], ["O", 0.6974, 0.4956, 0.3525], ["Ga", 0.9883, 0.1645, 0.3622], ["Al", 0.3196, 0.8806, 0.5921], ["O", 0.6937, 0.5796, 0.5365], ["O", 0.2981, 0.0001, 0.9034], ["Al", 0.8422, 0.3069, 0.857], ["O", 0.9183, 0.3102, 0.2779], ["O", 0.6221, 0.0733, 0.5352], ["Al", 0.136, 0.6874, 0.3908], ["O", 0.0877, 0.6623, 0.4552], ["O", 0.6505, 0.6222, 0.7218], ["Ga", 0.4796, 0.4911, 0.6928], ["Ga", 0.3806, 0.3226, 0.416], ["O", 0.1049, 0.4424, 0.4888], ["O", 0.6895, 0.112, 0.7303], ["O", 0.9088, 0.6704, 0.8564], ["Al", 0.1728, 0.8414, 0.7378], ["O", 0.3189, 0.8311, 0.7218], ["Ga", 0.9689, 0.4871, 0.5069], ["O", 0.2608, 0.1243, 0.4317], ["Ga", 0.1592, 0.017, 0.6419], ["O", 0.0202, 0.6846, 0.7223], ["Al", 0.0235, 0.0356, 0.2602], ["O", 0.3319, 0.1559, 0.8037], ["O", 0.8624, 0.0109, 0.5159], ["O", 0.3401, 0.928, 0.2569], ["Al", 0.9688, 0.8272, 0.823], ["O", 0.391, 0.5762, 0.6613], ["O", 0.1597, 0.8554, 0.6198], ["O", 0.7208, 0.9366, 0.8011], ["O", 0.5312, 0.2647, 0.5356], ["O", 0.1961, 0.8574, 0.3638], ["O", 0.648, 0.0319, 0.2685], ["O", 0.66, 0.7547, 0.6157], ["O", 0.4548, 0.5182, 0.3615], ["O", 0.9275, 0.3067, 0.6878], ["O", 0.8478, 0.9463, 0.2518], ["O", 0.8597, 0.7803, 0.7654], ["O", 0.729, 0.7999, 0.3453], ["O", 0.4634, 0.0221, 0.81], ["Ga", 0.3521, 0.0501, 0.3909], ["O", 0.5534, 0.4383, 0.6353], ["Ga", 0.0103, 0.6746, 0.6197], ["Ga", 0.0005, 0.3739, 0.6203], ["Al", 0.0028, 0.5087, 0.7146], ["Ga", 0.4593, 0.6778, 0.593], ["H", 0.6236, 0.2572, 0.24], ["H", 0.952, 0.8051, 0.2639], ["H", 0.1786, 0.6478, 0.2436], ["H", 0.1942, 0.183, 0.1873], ["H", 0.2817, 0.9128, 0.9185], ["H", 0.8041, 0.4594, 0.916], ["H", 0.2376, 0.634, 0.8884], ["H", 0.6136, 0.466, 0.8373]]}, "structure_after_r2scan": {"lattice_angstrom": [[11.0, 0.0, 0.0], [-5.5, 9.526, 0.0], [0.0, 0.0, 25.35]], "sites_fractional": [["Mo", 0.163, 0.5746, 0.07], ["S", 0.8286, 0.2409, 0.0081], ["S", 0.8297, 0.2398, 0.1316], ["Mo", 0.3292, 0.9077, 0.0697], ["S", 0.9968, 0.5752, 0.0094], ["S", 0.9963, 0.5741, 0.1321], ["Mo", 0.1612, 0.0729, 0.068], ["S", 0.829, 0.7392, 0.0079], ["S", 0.8277, 0.7407, 0.1315], ["Mo", 0.3291, 0.4079, 0.0686], ["S", 0.9939, 0.0734, 0.0066], ["S", 0.9932, 0.0711, 0.129], ["Mo", 0.4961, 0.7409, 0.0699], ["S", 0.1618, 0.4084, 0.0073], ["S", 0.1626, 0.407, 0.1307], ["Mo", 0.497, 0.2395, 0.0685], ["S", 0.1601, 0.9043, 0.0081], ["S", 0.1626, 0.909, 0.1312], ["Mo", 0.662, 0.5737, 0.0698], ["S", 0.3295, 0.2405, 0.0066], ["S", 0.3309, 0.2402, 0.1281], ["Mo", 0.8275, 0.906, 0.0687], ["S", 0.4967, 0.5753, 0.0078], ["S", 0.4946, 0.573, 0.1312], ["Mo", 0.6628, 0.0737, 0.0697], ["S", 0.3298, 0.7409, 0.0085], ["S", 0.3295, 0.7416, 0.1318], ["Mo", 0.83, 0.4071, 0.0702], ["S", 0.4965, 0.0726, 0.0075], ["S", 0.4966, 0.0745, 0.1311], ["Mo", 0.9953, 0.7405, 0.0705], ["S", 0.6643, 0.4082, 0.0082], ["S", 0.6617, 0.4058, 0.1312], ["Mo", 0.9953, 0.2404, 0.069], ["S", 0.6612, 0.907, 0.0075], ["S", 0.663, 0.9072, 0.1313], ["Al", 0.3336, 0.1913, 0.7208], ["O", 0.1114, 0.1881, 0.3145], ["O", 0.1612, 0.2086, 0.2221], ["O", 0.6683, 0.9962, 0.4344], ["O", 0.5012, 0.8106, 0.2996], ["Ga", 0.3478, 0.3506, 0.81], ["Al", 0.8574, 0.1518, 0.7224], ["Ga", 0.5644, 0.6356, 0.4957], ["Ga", 0.688, 0.2842, 0.7044], ["Al", 0.1025, 0.4032, 0.7927], ["Ga", 0.2196, 0.3925, 0.5229], ["O", 0.4297, 0.2602, 0.3602], ["O", 0.3671, 0.7859, 0.6099], ["Ga", 0.3387, 0.6939, 0.7079], ["O", 0.0526, 0.9131, 0.2664], ["O", 0.257, 0.6431, 0.3845], ["O", 0.9769, 0.219, 0.7757], ["Al", 0.8243, 0.6476, 0.7192], ["O", 0.5136, 0.2407, 0.7304], ["O", 0.4391, 0.3986, 0.2628], ["Ga", 0.6498, 0.4352, 0.4971], ["O", 0.4117, 0.0769, 0.5882], ["O", 0.8557, 0.1773, 0.8806], ["O", 0.983, 0.9868, 0.8478], ["O", 0.2723, 0.4069, 0.4447], ["Ga", 0.8108, 0.4593, 0.3871], ["O", 0.6527, 0.2628, 0.6321], ["O", 0.8125, 0.1123, 0.6082], ["Ga", 0.3811, 0.6413, 0.3301], ["O", 0.2346, 0.4984, 0.2897], ["O", 0.1566, 0.5338, 0.7404], ["O", 0.8104, 0.9731, 0.703], ["O", 0.3167, 0.2059, 0.648], ["O", 0.8717, 0.3635, 0.5619], ["O", 0.9665, 0.0603, 0.4121], ["O", 0.0144, 0.6626, 0.5477], ["Al", 0.6165, 0.1062, 0.403], ["O", 0.9915, 0.0156, 0.6143], ["O", 0.5412, 0.471, 0.4513], ["O", 0.1453, 0.1965, 0.5183], ["Ga", 0.2595, 0.3453, 0.2762], ["O", 0.0534, 0.5618, 0.6443], ["O", 0.5268, 0.3884, 0.8304], ["Ga", 0.4861, 0.2646, 0.6097], ["Ga", 0.1804, 0.8595, 0.2879], ["O", 0.8003, 0.0942, 0.3415], ["Al", 0.4799, 0.9608, 0.2888], ["O", 0.2373, 0.412, 0.8309], ["O", 0.351, 0.3613, 0.7349], ["Ga", 0.0563, 0.4818, 0.31], ["Al", 0.7249, 0.2008, 0.5841], ["O", 0.698, 0.2806, 0.817], ["O", 0.9914, 0.4508, 0.8268], ["Ga", 0.779, 0.9238, 0.4097], ["Ga", 0.6443, 0.6457, 0.3764], ["Al", 0.7562, 0.22, 0.3013], ["Al", 0.458, 0.0922, 0.5167], ["O", 0.9857, 0.5738, 0.3573], ["O", 0.8478, 0.6804, 0.6453], ["Ga", 0.7987, 0.944, 0.6324], ["O", 0.2959, 0.908, 0.5177], ["O", 0.1413, 0.8712, 0.8035], ["O", 0.4908, 0.1123, 0.4462], ["O", 0.3978, 0.5321, 0.544], ["Al", 0.1749, 0.482, 0.4239], ["Ga", 0.6728, 0.967, 0.5078], ["O", 0.1253, 0.6693, 0.2723], ["Ga", 0.8877, 0.0738, 0.8352], ["Al", 0.2907, 0.0038, 0.8342], ["Al", 0.5295, 0.2282, 0.8014], ["O", 0.8099, 0.4709, 0.721], ["O", 0.0503, 0.3743, 0.3772], ["Ga", 0.9967, 0.5955, 0.8705], ["Al", 0.7049, 0.8196, 0.7485], ["Al", 0.114, 0.8049, 0.5016], ["O", 0.1834, 0.0151, 0.7128], ["O", 0.5444, 0.7844, 0.5216], ["O", 0.7296, 0.2715, 0.3704], ["O", 0.5191, 0.7925, 0.7428], ["Ga", 0.6884, 0.6202, 0.6064], ["Ga", 0.5632, 0.9682, 0.7726], ["O", 0.6924, 0.7429, 0.4402], ["O", 0.8534, 0.4328, 0.9091], ["O", 0.1702, 0.6975, 0.8985], ["Ga", 0.9874, 0.1388, 0.5627], ["O", 0.4851, 0.0282, 0.3532], ["O", 0.648, 0.3006, 0.2757], ["Ga", 0.5497, 0.377, 0.3093], ["O", 0.1034, 0.3286, 0.5869], ["O", 0.8066, 0.4522, 0.462], ["Al", 0.7169, 0.942, 0.2948], ["Ga", 0.0897, 0.0664, 0.4643], ["O", 0.032, 0.8952, 0.487], ["O", 0.6986, 0.5192, 0.3521], ["Ga", 0.9859, 0.1912, 0.362], ["Al", 0.3137, 0.8972, 0.5889], ["O", 0.6917, 0.5965, 0.5353], ["O", 0.2955, 0.0179, 0.9012], ["Al", 0.8331, 0.31, 0.8573], ["O", 0.9209, 0.3351, 0.2771], ["O", 0.6181, 0.0889, 0.5336], ["Al", 0.1372, 0.7109, 0.3897], ["O", 0.0862, 0.6792, 0.4538], ["O", 0.6455, 0.6355, 0.7191], ["Ga", 0.4734, 0.5046, 0.6907], ["Ga", 0.3793, 0.3405, 0.4156], ["O", 0.1057, 0.4626, 0.4889], ["O", 0.6834, 0.1205, 0.7276], ["O", 0.8979, 0.6774, 0.8551], ["Al", 0.1681, 0.8533, 0.7358], ["O", 0.3111, 0.8402, 0.7177], ["Ga", 0.9673, 0.5043, 0.5065], ["O", 0.2629, 0.1427, 0.4311], ["Ga", 0.1543, 0.0319, 0.6409], ["O", 0.0156, 0.6983, 0.7187], ["Al", 0.0291, 0.0668, 0.2603], ["O", 0.3276, 0.1676, 0.8013], ["O", 0.8563, 0.0236, 0.5146], ["O", 0.3423, 0.9543, 0.2551], ["Al", 0.9635, 0.8348, 0.8216], ["O", 0.3845, 0.5915, 0.6605], ["O", 0.1547, 0.8716, 0.6176], ["O", 0.7179, 0.948, 0.7995], ["O", 0.529, 0.2819, 0.5341], ["O", 0.1997, 0.8808, 0.3624], ["O", 0.6514, 0.0576, 0.2661], ["O", 0.6529, 0.7687, 0.614], ["O", 0.4571, 0.5453, 0.3611], ["O", 0.9219, 0.3188, 0.6869], ["O", 0.8532, 0.9739, 0.2523], ["O", 0.8546, 0.7905, 0.764], ["O", 0.7318, 0.8263, 0.3448], ["O", 0.4559, 0.0314, 0.8076], ["Ga", 0.3559, 0.0725, 0.3891], ["O", 0.5472, 0.4529, 0.6332], ["Ga", 0.0078, 0.6894, 0.6193], ["Ga", 0.9953, 0.3851, 0.6193], ["Al", 0.9975, 0.5215, 0.7128], ["Ga", 0.4524, 0.6911, 0.5908], ["H", 0.6348, 0.2953, 0.2379], ["H", 0.9564, 0.8376, 0.2622], ["H", 0.1795, 0.674, 0.2414], ["H", 0.2208, 0.2055, 0.1941], ["H", 0.2669, 0.9284, 0.9175], ["H", 0.7759, 0.4449, 0.9196], ["H", 0.2181, 0.6442, 0.9003], ["H", 0.6115, 0.4774, 0.8356]]}, "definitions": "The barrier for holes is the channel's valence edge less the insulator's, and that for electrons is the insulator's conduction edge less the channel's. By our own rule, the glass's valence edge passes over one filled level for every 20 anions, which in oxides usually puts it 0.2 to 0.7 eV under the highest, and with nitrogen can put it further. Its conduction edge passes over up to as many empty levels that are spread over fewer than ten atoms.", "run_times": ["r²SCAN and HSE06 on the channel in our DFT code, 2 runs (3 to 12 atoms): 8 to 30 s each on 16 vCPUs (AMD EPYC, Intel Xeon).", "melt, quench and vibrations of the glass with PET-MAD, 6 runs (125 atoms): 1,431 to 3,516 s each on 4 vCPUs (AMD EPYC, Intel Xeon).", "r²SCAN relaxation of the glass in our DFT code, 6 runs (125 atoms): 185 to 654 s each on 16 vCPUs (AMD EPYC, Intel Xeon).", "levels of the glass in our DFT code, once with HSE06 and twice with dielectric-dependent PBE0, 6 runs (125 atoms): 289 to 630 s each on 16 vCPUs (AMD EPYC, Intel Xeon).", "melt and quench of the film with PET-MAD, 16 runs (147 atoms): 2,215 to 3,009 s each on 4 vCPUs (AMD EPYC).", "relaxation of the sheet on the film with PET-MAD and D3, 16 runs (183 atoms): 546 to 911 s each on 4 vCPUs (AMD EPYC).", "r²SCAN+rVV10 relaxation of the stack in our DFT code, 16 runs (183 atoms): 69 to 355 s each on 16 vCPUs (AMD EPYC, Intel Xeon)."]}